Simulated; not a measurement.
{"formula": "Ge", "space_group": "Fd-3m", "property": "the elastic constants, and the bulk, shear and Young's moduli", "method": {"name": "small strains, starting from the crystal as relaxed in LAK", "program": "VASP 6.6.1", "run_in": "LAK", "as_run": ["VASP strained the relaxed crystal, in LAK."], "in_general": "The cell is strained slightly along each independent direction, its atoms are relaxed, and the elastic constants are read from the stresses, in the ground state's own method and magnetic order. The moduli are Hill's means for a dense polycrystal at 0 K. They say how a perfect crystal gives at first, and nothing of when it yields or breaks. Our DFT code, VASP or ABINIT gives the forces and stresses, and our own scripts fit the constants to them. Outside our DFT code they also relax the atoms, and they correct VASP's stress for its cutoff."}, "notes": ["VASP strained the relaxed crystal, in LAK."], "values": {"bulk_modulus_in_GPa": 62, "shear_modulus_in_GPa": 46, "Young's_modulus_in_GPa": 111}, "structure": {"origin_choice": 2, "cell": {"a": 5.789}, "sites": [["Ge", "8a", 0.125, 0.125, 0.125]], "relaxed_in": "LAK", "starting_structure": "a measured one from the Crystallography Open Database"}, "notes_on_the_results": {"notes": ["Elastic constants in GPa (atoms relaxed under strains of about 1%): C₁₁ = 113, C₁₂ = 37.2, C₄₄ = 52.5.", "A polycrystal, by Hill's mean: bulk modulus 62.5 GPa, shear modulus 46.0 GPa, Young's modulus 111 GPa, Poisson's ratio 0.20."]}, "run_times": {"this_calculation": ["The learned potential PET-OMat, finite-difference Hessian to precondition DFT's relaxation, 2 runs (2 atoms): 8 s each on 4 vCPUs (AMD EPYC).", "VASP, LAK relaxation in a fixed cell for the elastic constants, 2 runs (2 atoms, 20×20×20 k-mesh, 3 steps): 7.3 to 8.7 min each on 16 vCPUs (AMD EPYC).", "Together these used 4.3 vCPU-hours."]}}